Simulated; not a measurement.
{"series": "dissociative adsorption, as the crystal changes (reaction: C₃H₈(g) → CH(CH₃)₂* + H*; face: (11-20); cover of the other sites: none; site: two bonded surface atoms)", "what_changes": "the crystal", "about": "These values are gathered from the members' own records, and the series may have further members that aren't given here. A pair of members is compared in the methods that have both. The methods disagree on it if two put it in opposite orders, each by more than any stated margin, and it's otherwise too close to tell if one is within that margin. Signs are counted likewise. A percentage is null where the mean size is within the margin. Agreement between methods doesn't show that they're right.", "quantities": [{"quantity": "the barrier from the lowest earlier minimum on the surface to the saddle, in eV", "methods_and_checks": ["Plane-wave PAW DFT on slabs in VASP 6.6.1, with no zero-point terms. A learned potential proposed the structures, r²SCAN+rVV10 converged them, and any other method is a single point on those. This sort of step missed our check against measurements. Against 3 measured activation energies of hydrides' and HCl's sticking on Si(001) and Ge(001), with zero-point terms added and the lowest of our mechanisms for each, r²SCAN+rVV10 was off by 0.33 eV on average (98% of their mean size), and too low in each. On the same structures the error was 0.26 eV (77%) in HSE06-D3(BJ), 0.21 eV (62%) in rev-vdW-DF2, 0.19 eV (57%) in RPBE. An apparent activation energy of sticking is only a rough measure of the saddle's energy from the gas. These checks, and any counts of repeated searches, are from calculations in our DFT code, another code. On our DFT code's structures for 81 cases, VASP's barriers and energies differed from that code's by a mean 0.016 eV in r²SCAN+rVV10 (1.4% of their mean size), by 0.009 eV or less in HSE06-D3(BJ) and RPBE (under 1%), and by 0.031 eV in rev-vdW-DF2 (3%). In the 38 quickest of 64 cases that were repeated whole, r²SCAN+rVV10's values differed by a median 0.013 eV (1%). But three of those searches ended with another path or site, and had values up to fourfold, or 1.5 eV, apart. RPBE has no dispersion term, so can put a state that dispersion binds, as it does a large adsorbed molecule, far too high. The methods' agreement is therefore also counted without it."], "members": [{"member": "AlN, at two bonded surface atoms (bare Al and bare N)", "r²SCAN+rVV10": 1.46, "HSE06-D3(BJ)": 1.5, "rev-vdW-DF2": 1.44, "RPBE": 1.45}, {"member": "GaN, at two bonded surface atoms (bare Ga and bare N)", "note": "Its own record lists a doubt.", "r²SCAN+rVV10": 1.63, "HSE06-D3(BJ)": 1.67, "rev-vdW-DF2": 1.62, "RPBE": 1.7}], "agreement": {"margin": 0.03, "all methods but RPBE": {"on_each_member's_sign": {"agree": 2, "disagree": 0}, "on_each_pair's_order": {"agree": 1, "disagree": 0}}, "all methods": {"on_each_member's_sign": {"agree": 2, "disagree": 0}, "on_each_pair's_order": {"agree": 1, "disagree": 0}}, "HSE06-D3(BJ) against r²SCAN+rVV10": {"on_each_member's_sign": {"agree": 2, "disagree": 0}, "on_each_pair's_order": {"agree": 1, "disagree": 0}, "mean_difference": 0.04, "mean_absolute_difference_as_percent_of_the_mean_size": 2.6, "mean_absolute_difference_in_changes_between_members_as_percent_of_their_mean_size": 0.0}, "rev-vdW-DF2 against r²SCAN+rVV10": {"on_each_member's_sign": {"agree": 2, "disagree": 0}, "on_each_pair's_order": {"agree": 1, "disagree": 0}, "mean_difference": -0.015, "mean_absolute_difference_as_percent_of_the_mean_size": 1.0, "mean_absolute_difference_in_changes_between_members_as_percent_of_their_mean_size": 5.9}, "RPBE against r²SCAN+rVV10": {"on_each_member's_sign": {"agree": 2, "disagree": 0}, "on_each_pair's_order": {"agree": 1, "disagree": 0}, "mean_difference": 0.03, "mean_absolute_difference_as_percent_of_the_mean_size": 2.6, "mean_absolute_difference_in_changes_between_members_as_percent_of_their_mean_size": 47.1}}}, {"quantity": "the largest rise on the whole way from the reactants to the products, any desorption included, in eV", "methods_and_checks": ["Plane-wave PAW DFT on slabs in VASP 6.6.1, with no zero-point terms. A learned potential proposed the structures, r²SCAN+rVV10 converged them, and any other method is a single point on those. This sort of step missed our check against measurements. Against 3 measured activation energies of hydrides' and HCl's sticking on Si(001) and Ge(001), with zero-point terms added and the lowest of our mechanisms for each, r²SCAN+rVV10 was off by 0.33 eV on average (98% of their mean size), and too low in each. On the same structures the error was 0.26 eV (77%) in HSE06-D3(BJ), 0.21 eV (62%) in rev-vdW-DF2, 0.19 eV (57%) in RPBE. An apparent activation energy of sticking is only a rough measure of the saddle's energy from the gas. These checks, and any counts of repeated searches, are from calculations in our DFT code, another code. On our DFT code's structures for 81 cases, VASP's barriers and energies differed from that code's by a mean 0.016 eV in r²SCAN+rVV10 (1.4% of their mean size), by 0.009 eV or less in HSE06-D3(BJ) and RPBE (under 1%), and by 0.031 eV in rev-vdW-DF2 (3%). In the 38 quickest of 64 cases that were repeated whole, r²SCAN+rVV10's values differed by a median 0.013 eV (1%). But three of those searches ended with another path or site, and had values up to fourfold, or 1.5 eV, apart. RPBE has no dispersion term, so can put a state that dispersion binds, as it does a large adsorbed molecule, far too high. The methods' agreement is therefore also counted without it."], "members": [{"member": "AlN, at two bonded surface atoms (bare Al and bare N)", "r²SCAN+rVV10": 1.46, "HSE06-D3(BJ)": 1.5, "rev-vdW-DF2": 1.44, "RPBE": 1.65}, {"member": "GaN, at two bonded surface atoms (bare Ga and bare N)", "note": "Its own record lists a doubt.", "r²SCAN+rVV10": 1.63, "HSE06-D3(BJ)": 1.67, "rev-vdW-DF2": 1.62, "RPBE": 1.96}], "agreement": {"margin": 0.03, "all methods but RPBE": {"on_each_member's_sign": {"agree": 2, "disagree": 0}, "on_each_pair's_order": {"agree": 1, "disagree": 0}}, "all methods": {"on_each_member's_sign": {"agree": 2, "disagree": 0}, "on_each_pair's_order": {"agree": 1, "disagree": 0}}, "HSE06-D3(BJ) against r²SCAN+rVV10": {"on_each_member's_sign": {"agree": 2, "disagree": 0}, "on_each_pair's_order": {"agree": 1, "disagree": 0}, "mean_difference": 0.04, "mean_absolute_difference_as_percent_of_the_mean_size": 2.6, "mean_absolute_difference_in_changes_between_members_as_percent_of_their_mean_size": 0.0}, "rev-vdW-DF2 against r²SCAN+rVV10": {"on_each_member's_sign": {"agree": 2, "disagree": 0}, "on_each_pair's_order": {"agree": 1, "disagree": 0}, "mean_difference": -0.015, "mean_absolute_difference_as_percent_of_the_mean_size": 1.0, "mean_absolute_difference_in_changes_between_members_as_percent_of_their_mean_size": 5.9}, "RPBE against r²SCAN+rVV10": {"on_each_member's_sign": {"agree": 2, "disagree": 0}, "on_each_pair's_order": {"agree": 1, "disagree": 0}, "mean_difference": 0.26, "mean_absolute_difference_as_percent_of_the_mean_size": 16.8, "mean_absolute_difference_in_changes_between_members_as_percent_of_their_mean_size": 82.4}}}, {"quantity": "the saddle's energy from the gas, in eV", "methods_and_checks": ["Plane-wave PAW DFT on slabs in VASP 6.6.1, with no zero-point terms. A learned potential proposed the structures, r²SCAN+rVV10 converged them, and any other method is a single point on those. This sort of step missed our check against measurements. Against 3 measured activation energies of hydrides' and HCl's sticking on Si(001) and Ge(001), with zero-point terms added and the lowest of our mechanisms for each, r²SCAN+rVV10 was off by 0.33 eV on average (98% of their mean size), and too low in each. On the same structures the error was 0.26 eV (77%) in HSE06-D3(BJ), 0.21 eV (62%) in rev-vdW-DF2, 0.19 eV (57%) in RPBE. An apparent activation energy of sticking is only a rough measure of the saddle's energy from the gas. These checks, and any counts of repeated searches, are from calculations in our DFT code, another code. On our DFT code's structures for 81 cases, VASP's barriers and energies differed from that code's by a mean 0.016 eV in r²SCAN+rVV10 (1.4% of their mean size), by 0.009 eV or less in HSE06-D3(BJ) and RPBE (under 1%), and by 0.031 eV in rev-vdW-DF2 (3%). In the 38 quickest of 64 cases that were repeated whole, r²SCAN+rVV10's values differed by a median 0.013 eV (1%). But three of those searches ended with another path or site, and had values up to fourfold, or 1.5 eV, apart. RPBE has no dispersion term, so can put a state that dispersion binds, as it does a large adsorbed molecule, far too high. The methods' agreement is therefore also counted without it."], "members": [{"member": "AlN, at two bonded surface atoms (bare Al and bare N)", "r²SCAN+rVV10": 0.89, "HSE06-D3(BJ)": 0.85, "rev-vdW-DF2": 0.94, "RPBE": 1.65}, {"member": "GaN, at two bonded surface atoms (bare Ga and bare N)", "note": "Its own record lists a doubt.", "r²SCAN+rVV10": 1.12, "HSE06-D3(BJ)": 1.11, "rev-vdW-DF2": 1.21, "RPBE": 1.96}], "agreement": {"margin": 0.03, "all methods but RPBE": {"on_each_member's_sign": {"agree": 2, "disagree": 0}, "on_each_pair's_order": {"agree": 1, "disagree": 0}}, "all methods": {"on_each_member's_sign": {"agree": 2, "disagree": 0}, "on_each_pair's_order": {"agree": 1, "disagree": 0}}, "HSE06-D3(BJ) against r²SCAN+rVV10": {"on_each_member's_sign": {"agree": 2, "disagree": 0}, "on_each_pair's_order": {"agree": 1, "disagree": 0}, "mean_difference": -0.025, "mean_absolute_difference_as_percent_of_the_mean_size": 2.5, "mean_absolute_difference_in_changes_between_members_as_percent_of_their_mean_size": 13.0}, "rev-vdW-DF2 against r²SCAN+rVV10": {"on_each_member's_sign": {"agree": 2, "disagree": 0}, "on_each_pair's_order": {"agree": 1, "disagree": 0}, "mean_difference": 0.07, "mean_absolute_difference_as_percent_of_the_mean_size": 7.0, "mean_absolute_difference_in_changes_between_members_as_percent_of_their_mean_size": 17.4}, "RPBE against r²SCAN+rVV10": {"on_each_member's_sign": {"agree": 2, "disagree": 0}, "on_each_pair's_order": {"agree": 1, "disagree": 0}, "mean_difference": 0.8, "mean_absolute_difference_as_percent_of_the_mean_size": 79.6, "mean_absolute_difference_in_changes_between_members_as_percent_of_their_mean_size": 34.8}}}, {"quantity": "the adsorption energy, in eV", "methods_and_checks": ["Plane-wave PAW DFT on slabs in VASP 6.6.1, with no zero-point terms. A learned potential proposed the structures, r²SCAN+rVV10 converged them, and any other method is a single point on those. This sort of step missed our check against measurements. Against 3 measured activation energies of hydrides' and HCl's sticking on Si(001) and Ge(001), with zero-point terms added and the lowest of our mechanisms for each, r²SCAN+rVV10 was off by 0.33 eV on average (98% of their mean size), and too low in each. On the same structures the error was 0.26 eV (77%) in HSE06-D3(BJ), 0.21 eV (62%) in rev-vdW-DF2, 0.19 eV (57%) in RPBE. An apparent activation energy of sticking is only a rough measure of the saddle's energy from the gas. These checks, and any counts of repeated searches, are from calculations in our DFT code, another code. On our DFT code's structures for 81 cases, VASP's barriers and energies differed from that code's by a mean 0.016 eV in r²SCAN+rVV10 (1.4% of their mean size), by 0.009 eV or less in HSE06-D3(BJ) and RPBE (under 1%), and by 0.031 eV in rev-vdW-DF2 (3%). In the 38 quickest of 64 cases that were repeated whole, r²SCAN+rVV10's values differed by a median 0.013 eV (1%). But three of those searches ended with another path or site, and had values up to fourfold, or 1.5 eV, apart. RPBE has no dispersion term, so can put a state that dispersion binds, as it does a large adsorbed molecule, far too high. The methods' agreement is therefore also counted without it."], "members": [{"member": "AlN, at two bonded surface atoms (bare Al and bare N)", "r²SCAN+rVV10": -0.57, "HSE06-D3(BJ)": -0.65, "rev-vdW-DF2": -0.5, "RPBE": 0.2}, {"member": "GaN, at two bonded surface atoms (bare Ga and bare N)", "note": "Its own record lists a doubt.", "r²SCAN+rVV10": -0.52, "HSE06-D3(BJ)": -0.56, "rev-vdW-DF2": -0.41, "RPBE": 0.26}], "agreement": {"margin": 0.03, "all methods but RPBE": {"on_each_member's_sign": {"agree": 2, "disagree": 0}, "on_each_pair's_order": {"agree": 1, "disagree": 0}}, "all methods": {"on_each_member's_sign": {"agree": 0, "disagree": 2}, "on_each_pair's_order": {"agree": 1, "disagree": 0}}, "HSE06-D3(BJ) against r²SCAN+rVV10": {"on_each_member's_sign": {"agree": 2, "disagree": 0}, "on_each_pair's_order": {"agree": 1, "disagree": 0}, "mean_difference": -0.06, "mean_absolute_difference_as_percent_of_the_mean_size": 11.0, "mean_absolute_difference_in_changes_between_members_as_percent_of_their_mean_size": 80.0}, "rev-vdW-DF2 against r²SCAN+rVV10": {"on_each_member's_sign": {"agree": 2, "disagree": 0}, "on_each_pair's_order": {"agree": 1, "disagree": 0}, "mean_difference": 0.09, "mean_absolute_difference_as_percent_of_the_mean_size": 16.5, "mean_absolute_difference_in_changes_between_members_as_percent_of_their_mean_size": 80.0}, "RPBE against r²SCAN+rVV10": {"on_each_member's_sign": {"agree": 0, "disagree": 2}, "on_each_pair's_order": {"agree": 1, "disagree": 0}, "mean_difference": 0.775, "mean_absolute_difference_as_percent_of_the_mean_size": 142.2, "mean_absolute_difference_in_changes_between_members_as_percent_of_their_mean_size": 20.0}}}, {"quantity": "the reaction energy, in eV", "methods_and_checks": ["Plane-wave PAW DFT on slabs in VASP 6.6.1, with no zero-point terms. A learned potential proposed the structures, r²SCAN+rVV10 converged them, and any other method is a single point on those. This sort of step missed our check against measurements. Against 3 measured activation energies of hydrides' and HCl's sticking on Si(001) and Ge(001), with zero-point terms added and the lowest of our mechanisms for each, r²SCAN+rVV10 was off by 0.33 eV on average (98% of their mean size), and too low in each. On the same structures the error was 0.26 eV (77%) in HSE06-D3(BJ), 0.21 eV (62%) in rev-vdW-DF2, 0.19 eV (57%) in RPBE. An apparent activation energy of sticking is only a rough measure of the saddle's energy from the gas. These checks, and any counts of repeated searches, are from calculations in our DFT code, another code. On our DFT code's structures for 81 cases, VASP's barriers and energies differed from that code's by a mean 0.016 eV in r²SCAN+rVV10 (1.4% of their mean size), by 0.009 eV or less in HSE06-D3(BJ) and RPBE (under 1%), and by 0.031 eV in rev-vdW-DF2 (3%). In the 38 quickest of 64 cases that were repeated whole, r²SCAN+rVV10's values differed by a median 0.013 eV (1%). But three of those searches ended with another path or site, and had values up to fourfold, or 1.5 eV, apart. RPBE has no dispersion term, so can put a state that dispersion binds, as it does a large adsorbed molecule, far too high. The methods' agreement is therefore also counted without it."], "members": [{"member": "AlN, at two bonded surface atoms (bare Al and bare N)", "r²SCAN+rVV10": -0.71, "HSE06-D3(BJ)": -0.82, "rev-vdW-DF2": -0.63, "RPBE": 0.14}, {"member": "GaN, at two bonded surface atoms (bare Ga and bare N)", "note": "Its own record lists a doubt.", "r²SCAN+rVV10": -1.0, "HSE06-D3(BJ)": -1.06, "rev-vdW-DF2": -0.85, "RPBE": -0.05}], "agreement": {"margin": 0.03, "all methods but RPBE": {"on_each_member's_sign": {"agree": 2, "disagree": 0}, "on_each_pair's_order": {"agree": 1, "disagree": 0}}, "all methods": {"on_each_member's_sign": {"agree": 1, "disagree": 1}, "on_each_pair's_order": {"agree": 1, "disagree": 0}}, "HSE06-D3(BJ) against r²SCAN+rVV10": {"on_each_member's_sign": {"agree": 2, "disagree": 0}, "on_each_pair's_order": {"agree": 1, "disagree": 0}, "mean_difference": -0.085, "mean_absolute_difference_as_percent_of_the_mean_size": 9.9, "mean_absolute_difference_in_changes_between_members_as_percent_of_their_mean_size": 17.2}, "rev-vdW-DF2 against r²SCAN+rVV10": {"on_each_member's_sign": {"agree": 2, "disagree": 0}, "on_each_pair's_order": {"agree": 1, "disagree": 0}, "mean_difference": 0.115, "mean_absolute_difference_as_percent_of_the_mean_size": 13.5, "mean_absolute_difference_in_changes_between_members_as_percent_of_their_mean_size": 24.1}, "RPBE against r²SCAN+rVV10": {"on_each_member's_sign": {"agree": 1, "disagree": 1}, "on_each_pair's_order": {"agree": 1, "disagree": 0}, "mean_difference": 0.9, "mean_absolute_difference_as_percent_of_the_mean_size": 105.3, "mean_absolute_difference_in_changes_between_members_as_percent_of_their_mean_size": 34.5}}}]}